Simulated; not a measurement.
{"formula": "LiHgAs", "space_group": "Fddd", "property": "refractive index and optical absorption", "method": {"name": "r²SCAN by independent particles, moved to HSE06's gap, without excitons, local fields, phonons or spin–orbit coupling", "program": "dft", "known_error": "In our tests on 54 crystals with direct gaps over 1.2 eV, it missed the refractive index measured below the gap by 3% on average, while Abbe numbers were about a quarter too high, and absorption near the edge was often only half the measured."}, "notes": ["If p, d or f levels of Hg form a band edge, spin–orbit coupling mixes them, which can brighten a weak or forbidden transition, though not one that parity forbids, and can shrink the spread between polarisations."], "caution": "Some of these results are doubtful; see the notes after them.", "structure": {"origin_choice": 2, "cell": {"a": 9.237, "b": 9.971, "c": 12.373}, "sites": [["Li", "16g", 0.125, 0.125, 0.4863], ["Hg", "16c", 0, 0, 0], ["As", "16f", 0.125, 0.4101, 0.125]], "relaxed_in": "r²SCAN", "starting_structure": "a calculated one, made by putting other elements into a structure from the Materials Project or the Crystallography Open Database and relaxing it with the learned potential PET-OMat"}, "values": {"refractive_index_at_long_wavelengths": 3.05, "electronic_permittivity": 9.28, "refractive_index_at_589_nm": 3.76, "refractive_index_at_589_nm_by_polarisation": {"along a": 3.64, "along b": 3.8, "along c": 3.82}, "birefringence_at_long_wavelengths": 0.206, "birefringence_at_589_nm": 0.172, "abbe_number": null, "onset_of_direct_absorption_at_1_per_μm_eV": 1.82, "onset_above_band_gap_eV": 1.11, "onset_of_direct_absorption_at_10_per_μm_eV": 2.39, "direct_absorption_at_589_nm_per_μm": 2.8, "efficiency_of_an_ideal_solar_cell_0.5_μm_thick_by_direct_absorption_percent": 7.9}, "ground_state": {"method": "r²SCAN", "program": "dft", "energy_above_hull_meV_per_atom": 0, "magnetic_order": "none"}, "notes_on_the_results": {"notes": ["Every transition is moved up by 0.25 eV, which makes the least direct gap 1.16 eV, as in HSE06. The band gap in HSE06 is 0.71 eV, and without phonons nothing is absorbed between the two.", "The transition across r²SCAN's least direct gap, at Γ, is forbidden or nearly so: its Kane energy 2|p|²/m is under 0.01 eV. The first transition at that point whose mean Kane energy is 1 eV or more lies 1.03 eV higher.", "Direct absorption that is under 1 per μm, but can still matter in a thick piece, begins at the least direct gap of 1.16 eV.", "Some polarisation reaches 1 per μm at 1.60 eV, and at 2.03 eV all of them do, a spread of 0.43 eV. By axis, it is first reached at 2.03 eV along a, 1.95 eV along b and 1.60 eV along c.", "Up to 8 eV, the mean ε₂, smoothed by 0.1 eV, has a peak of 19 at 3.4 eV.", "Light of 589 nm lies above the direct gap, so the index there is the real part of a complex one, which we haven't tested and which can change fast with the wavelength. The mean index rises by 0.6614 from 656 to 486 nm, for an Abbe number of 4.2, which doesn't count, since the crystal absorbs at or near those wavelengths.", "Sunlight (AM1.5G) offers 60.0 mA/cm² above the band gap of 0.71 eV, of which a film 500 nm thick on a mirror, with no reflection at its front, absorbs 21.1 by direct transitions. With only the radiative loss of a perfect absorber with that gap, a film's efficiency would be 7.9%. With so indirect a gap a real film also absorbs with a phonon's help, as silicon does, and could be far more efficient.", "The onsets share the error of HSE06's gap. In our tests on 27 semiconductors to which it gave under 1 eV, HSE06 missed the measured gap by 0.2 eV on average.", "The remaining notes are on the crystal's structure and ground state.", "In r²SCAN, a gap as narrow as this crystal's is often half the real one, or less."]}, "run_times": {"this_property": ["HSE06 single point with band energies (12 atoms, 4×4×4 k-mesh, bands at 1 k-point): 43 s on 16 vCPUs (Intel Xeon).", "r²SCAN single point with independent-particle optics (12 atoms, 128 k-points, 129 bands, k·p interpolation between the k-points): 2.4 min on 4 vCPUs (Intel Xeon).", "r²SCAN single point with independent-particle optics (12 atoms, 128 k-points, 1 k-point for the optics, 19 empty bands): 21 s on 4 vCPUs (Intel Xeon).", "Together these used 23 vCPU-minutes."]}}